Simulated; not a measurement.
{"molecule": "TiCp(NMe2)3", "what": "The cross section and rate for the ionisation of (cyclopentadienyl)tris(dimethylamido)titanium by electrons, with its polarisability, in the gas", "formula": "C11H23N3Ti", "ligands": {"Cp": "cyclopentadienyl", "NMe2": "dimethylamido"}, "about": "Each species is calculated as one molecule in vacuum, in its lowest form found. Molecules are chosen to fill series, and some have never been made.", "series": ["The ions of MCp(NMe2)3, in the gas", "The ions of Ti(NMe2)3X, in the gas", "The ions of TiCpX3, in the gas", "The ions of TiCp(NMe2)ₙ, in the gas"], "method": {"structure": "The lowest form found of the neutral, a singlet, from starts that the learned potential OrbMol-v2 proposed. It was relaxed in ωB97X-D3(BJ), in PySCF.", "cross_section": "The binary-encounter-Bethe (BEB) model of Kim and Rudd (Phys. Rev. A 50, 3954), a formula with no fitted constant, on the binding and kinetic energies of Hartree–Fock orbitals from PySCF 2.15.1. Those are in def2-TZVP. The level with the largest share (80%) of the orbital that ωB97X-D3(BJ)'s ion lacks is moved to ωB97M-V's vertical ionisation energy, as is any that lies above that, and the others keep Hartree–Fock's energies, which are often too deep. The rates depend strongly on those levels, so they're rougher than the peak. It's the total over all the ions that a collision gives, but leaves out excitation followed by autoionisation. Orbitals of like energies are listed together. Atoms beyond Ne have that basis uncontracted, and SBKJC core potentials, after Huo and Kim (Chem. Phys. Lett. 319, 576). Ionisation from those cores is left out.", "on_G₀W₀'s_levels": "The same sum, on ωB97X-D3(BJ)'s orbitals in that basis, with their binding energies from PySCF's G₀W₀ (density-fitted, by analytic continuation), and with no level moved. Each estimates a band of the photoelectron spectrum, without spin–orbit coupling, though beyond about 20 eV a real band often breaks up into satellites. Levels that DFT puts deeper than 40 eV only keep DFT's energies, and are marked so. A level's make-up is Löwdin's, in the free atoms' orbitals.", "dipole_and_polarisability": "ωB97M-V without its VV10 term, in PySCF, with all electrons in x2c-TZVPPall and diffuse functions. The polarisability is the electronic part alone, from the dipole in small static fields."}, "checks_against_measurements": ["On 1 measured peak cross section of a transition metal's compound, BEB on Hartree–Fock's levels is off by 0.30 Å² (2.0%), but that is too few to judge. BEB on G₀W₀'s levels is off by 9.7%.", "The rates, and the cross sections away from the peak, aren't checked.", "On 23 measured first photoelectron bands of transition metals' compounds (mostly closed shells), G₀W₀ is off by a mean of 0.25 eV (2.6%) and at most 0.7 eV, which passes the limit of 5% that was set beforehand. Their deeper levels aren't checked.", "On 16 measured polarisabilities (of hydrides, halides, three metallocenes and OsO4), ωB97M-V is off by a mean of 0.31 Å³ (3.6%), which passes the limit of 6% that was set beforehand, as do its trends. It had no case like this one, so this counts as unchecked."], "vertical_ionisation_energy_eV": {"ωB97M-V": 7.05, "PBE0-D3(BJ)": 6.74, "r²SCAN-D4": 6.57, "B2GP-PLYP-D3(BJ)": 6.94}, "Hartree–Fock_orbitals_[binding_eV,kinetic_eV,electrons]": [[8.1, 41.1, 2, "moved to the ionisation energy"], [8.8, 39.3, 2], [9.0, 39.1, 2], [9.8, 36.2, 4], [12.0, 42.2, 2], [12.5, 46.3, 4], [13.5, 34.0, 6], [14.2, 28.6, 6], [14.6, 35.3, 4], [14.7, 27.7, 2], [15.2, 34.1, 4], [15.8, 33.7, 6], [16.3, 28.8, 4], [16.7, 27.6, 4], [17.1, 27.5, 4], [19.5, 25.8, 2], [20.3, 35.6, 4], [22.1, 40.1, 6], [25.4, 36.9, 6], [26.4, 41.0, 4], [31.6, 47.0, 6], [32.3, 38.8, 2], [51.6, 66.2, 6], [82.0, 37.6, 2], [305.8, 435.9, 22], [422.1, 601.9, 6]], "BEB_cross_section_Å²": {"8 eV": 0.242, "10 eV": 1.14, "12 eV": 2.74, "15 eV": 5.8, "20 eV": 13.4, "30 eV": 25.2, "50 eV": 35.3, "70 eV": 37.6, "100 eV": 36.8, "200 eV": 29.4, "500 eV": 17.3, "1000 eV": 10.5}, "its_peak": {"eV": 76, "Å²": 37.7}, "BEB_rate_coefficient_for_Maxwellian_electrons_m³_per_s": {"kT = 2 eV": {"value": 1.6e-15, "with_the_methods'_highest_and_lowest_ionisation_energies": [1.6e-15, 1.9e-15]}, "kT = 3 eV": {"value": 9.6e-15, "with_the_methods'_highest_and_lowest_ionisation_energies": [9.6e-15, 1.1e-14]}, "kT = 5 eV": {"value": 5.3e-14, "with_the_methods'_highest_and_lowest_ionisation_energies": [5.3e-14, 5.6e-14]}, "kT = 10 eV": {"value": 2.6e-13, "with_the_methods'_highest_and_lowest_ionisation_energies": [2.6e-13, 2.7e-13]}}, "on_G₀W₀'s_levels": {"G₀W₀_levels_[binding_eV,kinetic_eV,electrons,make-up]": [[7.3, 44.9, 2, "63% N 2p"], [7.9, 44.8, 2, "56% N 2p"], [8.1, 43.0, 2, "51% N 2p, 21% C 2p"], [8.9, 36.9, 4, "66% C 2p"], [10.6, 44.8, 2, "45% N 2p, 21% C 2p"], [11.0, 50.5, 4, "40% N 2p, 20% C 2p"], [12.5, 34.4, 6, "54% C 2p, 33% H 1s"], [13.1, 33.5, 6, "69% C 2p, 27% H 1s"], [13.4, 30.8, 8, "69% C 2p, 26% H 1s"], [13.5, 34.2, 2, "71% C 2p, 24% H 1s"], [14.5, 34.3, 6, "49% C 2p, 26% N 2p"], [14.8, 30.4, 4, "50% C 2p, 24% H 1s"], [15.2, 28.1, 4, "52% C 2p, 24% H 1s"], [15.5, 27.4, 4, "50% C 2p, 23% H 1s"], [17.4, 26.2, 2, "56% C 2p, 29% H 1s"], [17.8, 36.2, 4, "49% C 2p, 24% C 2s"], [19.4, 41.3, 6, "32% H 1s, 23% C 2p"], [22.3, 39.6, 10, "50% C 2s, 24% H 1s"], [26.6, 48.0, 4, "41% N 2s, 28% C 2s"], [26.7, 46.1, 2, "36% C 2s, 32% N 2s"], [26.9, 40.2, 2, "53% C 2s, 21% C 2p"], [43.8, 65.0, 6, "97% Ti 3p", "DFT's"], [69.1, 37.0, 2, "95% Ti 3s", "DFT's"], [279.7, 435.5, 22, "99% C 1s", "DFT's"], [391.2, 601.4, 6, "100% N 1s", "DFT's"]], "BEB_cross_section_Å²": {"8 eV": 0.188, "10 eV": 1.71, "12 eV": 3.76, "15 eV": 8.23, "20 eV": 17.7, "30 eV": 31.2, "50 eV": 41.8, "70 eV": 43.9, "100 eV": 42.5, "200 eV": 33.5, "500 eV": 19.6, "1000 eV": 11.8}, "its_peak": {"eV": 72, "Å²": 43.9}, "BEB_rate_coefficient_for_Maxwellian_electrons_m³_per_s": {"kT = 2 eV": 2.1e-15, "kT = 3 eV": 1.3e-14, "kT = 5 eV": 7e-14, "kT = 10 eV": 3.3e-13}, "agreement": "Its first level, at 7.25 eV, is 3% above ωB97M-V's vertical ionisation energy. Its peak is 17% above that on Hartree–Fock's levels, and its rate at kT = 3 eV is 36% above theirs."}, "in_ωB97M-V": {"dipole_moment_D": 0.23, "mean_polarisability_Å³": 29.5}, "atoms_in_ωB97X-D3(BJ)_Å": "Ti 0.000 0.000 0.000; C -2.041 -1.214 0.371; C -1.456 -0.995 1.649; C -1.443 0.394 1.887; C -2.009 1.039 0.756; C -2.399 0.042 -0.168; H -2.186 -2.176 -0.120; H -1.062 -1.761 2.316; H -1.039 0.894 2.766; H -2.116 2.116 0.629; H -2.848 0.212 -1.146; C -0.624 1.719 -2.293; N 0.027 0.510 -1.835; C 0.462 -0.311 -2.946; H -0.922 2.356 -1.447; H 0.055 2.321 -2.929; H -1.530 1.503 -2.896; H 0.934 -1.233 -2.583; H 1.190 0.229 -3.584; H -0.390 -0.599 -3.595; C 2.396 -1.497 -0.310; N 0.978 -1.642 -0.002; C 0.685 -3.023 0.313; H 2.630 -0.474 -0.632; H 2.694 -2.188 -1.124; H 3.027 -1.732 0.570; H 0.945 -3.688 -0.534; H -0.377 -3.176 0.536; H 1.270 -3.372 1.187; C 1.886 2.359 0.127; N 1.270 1.214 0.759; C 1.705 1.049 2.129; H 1.589 2.425 -0.927; H 2.993 2.288 0.162; H 1.610 3.310 0.627; H 1.369 1.878 2.786; H 2.811 1.009 2.191; H 1.324 0.105 2.550", "run_times": ["ωB97X-D3(BJ) relaxations of a neutral species, with its vibrations, and its single points in four functionals and with spin–orbit coupling, and its ions at that structure, its Hartree–Fock orbitals and its dipole in small fields, in PySCF (38 atoms): 6,456 s on 16 vCPUs (AMD EPYC).", "ωB97X-D3(BJ) single points of a neutral and its cation, with the neutral's Hartree–Fock orbitals and G0W0 levels, in PySCF (38 atoms): 1,345 s on 32 vCPUs (AMD EPYC)."]}